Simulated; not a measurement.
{"step": "SiH4* → SiH3* + H*", "covered_by": "CO*, 6 in the cell, or 6.2 a nm²", "face": "CsCl-type RuSi(110)", "about": "Part of a network of reactions for the thermal atomic layer deposition of RuSi on itself. The slab was cut from the crystal at rev-vdW-DF2's lattice (a = 2.931 Å), and is 6.3 Å thick, with its lowest 50% of atoms held and Ru and Si outermost. In rev-vdW-DF2 it had the lowest surface energy of 8 endings of 5 low-index faces that aren't polar, each in its smallest cell, at chemical potentials midway between those of the film's equilibria with its two neighbouring solids. In rev-vdW-DF2's tests of this slab with Cl, CO and an adatom, a finer k-mesh than the energies' moved an energy of adsorption by up to 0.03 eV (1.5%), a wider cell (where the site was the same) by 0.02 eV (1.1%), and more held layers by 0.04 eV (2.2%), where the percentages are of those energies' mean size. The film is taken to be this form of the crystal, though it may grow in another, or be amorphous.", "method": "Plane-wave PAW DFT in our DFT code. rev-vdW-DF2 made the structures and vibrations, from starts that learned potentials proposed, and r²SCAN+rVV10, optB88-vdW and RPBE are single points on those structures. optB88-vdW is close kin to rev-vdW-DF2, so their agreement shows little. RPBE has no dispersion, so it binds large fragments too weakly, to the slab and to each other. A star marks what is adsorbed. Energies are electronic, with no zero-point energy unless they say so. PET-MAD ran with D3 dispersion. The slab is Ru32Si32, with its lowest 32 atoms held, in a cell of 0.97 nm² by 22.5 Å, with a dipole correction. Its k-mesh is 2×2 shifted for structures and 3×3 for energies, which are extrapolated from a Gaussian smearing of 0.2 eV. Each energy had a search for lower electronic states. rev-vdW-DF2's also tested for a magnet, and the other methods have spin only where it found one. In a bond or a structure the slab's atoms are marked (s) and the layer's (l), and z is from the slab's highest atom under the layer alone. Atoms count as bonded within 1.22 times the sum of their covalent radii plus 0.1 Å, and hollows of different stacking aren't told apart. Wavenumbers are with the slab held still, so by the reduced mass the stretch of a bond to one of its atoms is too low, by up to about half where that atom is much the lighter. The layer is held still too, so the stretch of a heavy atom's bond to one of its light atoms can be several times too low. The layer's copies are spectators, and whatever the equation names is added to them. Every structure has that same count, which stay whole on the slab but are arranged anew, and its energy is taken against the layer alone, as its own search arranged it, which needn't be the lowest way. What is added can squeeze the spectators into the rest of a small cell, which can cost more than on a wide face at this coverage. Only a metal atom that is added, bare or in a complex, may bond to spectators, and not if one of its ligands is their like. Any other bond to one counts as another species, and so as another step. Whether such a layer would form, or last at a process's temperature, isn't tested here. Each reactant and product is at its lowest found, in a cell of its own with the whole layer. But SiH4* was sought by landing the free molecule, so a lower form may lie behind a barrier. A path may pass through such a form, and the values still count from the given one.", "the_layer_alone_in_rev-vdW-DF2": {"copies_by_their_bonds": {"C to 1 Ru": 6}}, "search": "The learned potential PET-MAD began 18 scans and 40 guesses with the bonds half made, tried tops in 64 further arrangements of the spectators, and refined the lowest. DFT tried 2 of its lowest paths, and a lower one may exist. Moves between sites, of the spectators too, are taken to be faster than the step.", "known_errors": ["Against 15 barriers of small molecules on Ru, Rh, Ir and NiAl, derived from measurements (three are those of functionals that match molecular beams, one of them RPBE), the mean absolute error was 0.41 eV (46% of the mean size) in rev-vdW-DF2, 0.50 (55%) in r²SCAN+rVV10, 0.35 (39%) in optB88-vdW and 0.16 (18%) in RPBE. On average rev-vdW-DF2 put the 7 from the gas 0.56 eV (77%) too low, the 5 splittings on the surface 0.29 eV (31%) too low and the 3 recombinations 0.28 eV (22%) too high. In rev-vdW-DF2, 29 differences between them of over 0.2 eV (0.87 on average) were 58% off, and 86% had the right sign. So rev-vdW-DF2 missed our pass mark (0.2 eV and 25%, with differences under 50% off and 85% right in sign). RPBE met it. Trends between faces are barely tested. No measured case had a halogen, a precursor or a large ligand, or was on Mo or a silicide.", "That check is of clean faces. Among spectators only two values were checked, water's binding among O on Ru and CO's barrier to burning among O on Rh (with 0.44 of a layer, against the measured 0.5), and the mean absolute error was 0.18 eV (20% of the mean size) in rev-vdW-DF2, 0.33 (37%) in r²SCAN+rVV10, 0.18 (21%) in optB88-vdW and 0.27 (30%) in RPBE. These are too few for a pass.", "A lower arrangement may exist. A fragment that is no step's reactant has seldom had such a start.", "Of 161 random states and tops on covered faces, a search twice as long from another seed found one lower by over 0.1 eV for 29 (18%), by 1.12 eV at most, and only a higher one for 25. It found one for 1 of the 2 that had none.", "In 14 random cases with no spin in the narrower cells, VASP's r²SCAN+rVV10 gave the saddles' heights over their two ends within 0.008 eV of this program's on average (1.0% of their mean size), and 0.04 eV at worst."], "outcome": "The top is a saddle that was converged on DFT's forces, with a negative curvature along its mode. DFT relaxations from its two sides gave the structures before and after it. Those could stop at 0.05 eV/Å, so either may be a shelf and no true minimum.", "top_above_the_reactants_eV": {"covered": {"rev-vdW-DF2": 0.65, "r²SCAN+rVV10": 0.71, "optB88-vdW": 0.64, "RPBE": 0.66, "range": "0.07 eV, 11% of their mean size (0.07 eV without RPBE)"}, "clean": {"rev-vdW-DF2": 0.35, "r²SCAN+rVV10": 0.44, "optB88-vdW": 0.36, "RPBE": 0.41}}, "top_above_the_free_molecule_eV": {"covered": {"rev-vdW-DF2": -0.31, "r²SCAN+rVV10": -0.48, "optB88-vdW": -0.13, "RPBE": 0.67, "range": "1.15 eV, 289% of their mean size (0.35 eV without RPBE)", "signs": "differ, but only by RPBE's"}, "clean": {"rev-vdW-DF2": -1.21, "r²SCAN+rVV10": -1.34, "optB88-vdW": -1.01, "RPBE": -0.53}}, "top_above_the_products_eV": {"covered": {"rev-vdW-DF2": 0.92, "r²SCAN+rVV10": 1.06, "optB88-vdW": 0.92, "RPBE": 0.91, "range": "0.15 eV, 16% of their mean size (0.14 eV without RPBE)"}, "clean": {"rev-vdW-DF2": 0.35, "r²SCAN+rVV10": 0.4, "optB88-vdW": 0.38, "RPBE": 0.38}}, "reaction_energy_eV": {"covered": {"rev-vdW-DF2": -0.28, "r²SCAN+rVV10": -0.35, "optB88-vdW": -0.28, "RPBE": -0.25, "range": "0.10 eV, 34% of their mean size (0.07 eV without RPBE)", "signs": "agree"}, "clean": {"rev-vdW-DF2": 0.0, "r²SCAN+rVV10": 0.05, "optB88-vdW": -0.03, "RPBE": 0.03}}, "rise_of_the_top_from_the_clean_face_eV": {"rev-vdW-DF2": 0.9, "r²SCAN+rVV10": 0.86, "optB88-vdW": 0.88, "RPBE": 1.2, "range": "0.34 eV, 35% of their mean size (0.04 eV without RPBE)", "signs": "agree"}, "entrance": "PET-MAD pressed the molecule through the layer onto the slab and lifted it off in several ways, and DFT relaxed only the highest point of the lowest one or two, with the height of its centre held and springs that keep its bonds from stretching far, which can raise it. A point whose layer then moved by over 0.8 Å is passed over, so the easiest way in may be lower. It lay 4.5 Å from the slab, and at -0.13 eV against the free molecule in rev-vdW-DF2. So no clear barrier over the gas was seen, but the potential may hide one further in.", "rates": {"about": "By transition-state theory, at kT/h over the highest in free energy of the top and the two sides, with no tunnelling, diffusion or count of equivalent paths. Where two fragments meet, a constant is per site, and is to be multiplied by both coverages. The adsorbate's atoms vibrate harmonically on a rigid slab, with imaginary modes and those under 50 cm⁻¹ raised to that, which understates the entropy of what is loosely bound. They leave out the layer's own vibrations and the entropy of its arrangements.", "°C": [200, 300, 400], "forward": {"rev-vdW-DF2_zero_point_change_to_the_top_eV": -0.05, "rev-vdW-DF2_prefactor_over_the_top_at_300_°C_per_s": "9.3e+12", "log10_rate_constant_per_s": {"rev-vdW-DF2": [6.6, 7.8, 8.6], "r²SCAN+rVV10": [5.9, 7.2, 8.1], "optB88-vdW": [6.6, 7.8, 8.6], "RPBE": [6.4, 7.6, 8.4], "range": [0.7, 0.6, 0.5], "range_without_RPBE": [0.7, 0.6, 0.5]}}, "backward": {"rev-vdW-DF2_zero_point_change_to_the_top_eV": -0.02, "rev-vdW-DF2_prefactor_over_the_top_at_300_°C_per_s": "5.2e+12", "log10_rate_constant_per_s": {"rev-vdW-DF2": [3.1, 4.8, 6.0], "r²SCAN+rVV10": [1.6, 3.6, 4.9], "optB88-vdW": [3.0, 4.7, 5.9], "RPBE": [3.2, 4.9, 6.1], "range": [1.6, 1.3, 1.2], "range_without_RPBE": [1.5, 1.2, 1.1]}}, "from_the_gas": {"about": "Of an ideal gas that is trapped at every collision, and then either leaves or takes this step, on 15 sites a nm². It assumes a free way to where the path begins, which may be a ready hole in the layer, so the real chance may be orders of magnitude lower.", "collisions_per_site_and_s_at_10_Pa": [14000.0, 13000.0, 12000.0], "log10_chance_per_collision_if_the_way_in_is_free": {"rev-vdW-DF2": [-0.2, -0.4, -0.7], "r²SCAN+rVV10": [0.0, 0.0, -0.1], "optB88-vdW": [-1.7, -1.8, -1.9], "RPBE": [-10.2, -8.8, -7.9], "range": [10.2, 8.8, 7.8], "range_without_RPBE": [1.7, 1.8, 1.8]}}}, "in_rev-vdW-DF2": {"apart": {"SiH4*": "Si to 2 Ru; H to 1 Ru (×2)", "H*": "H to 1 Ru", "SiH3*": "Si to 2 Ru; H to 1 Ru"}, "along_the_path": {"before": {"eV_against_the_top_on_the_structures_mesh": -0.65, "parting_Si1–H5_Å": 1.72, "bonded": "Si to 2 Ru; H to 1 Ru (×2)"}, "top": {"eV_against_the_top_on_the_structures_mesh": 0.0, "parting_Si1–H5_Å": 3.29, "bonded": "Si to 2 Ru and 1 Si; H to 1 Ru; H to 1 Ru and 1 Si"}, "after": {"eV_against_the_top_on_the_structures_mesh": -0.24, "parting_Si1–H5_Å": 4.59, "bonded": "Si to 2 Ru; H to 1 Ru (×2)"}}, "at_the_top": {"bonds_to_the_slab_Å": {"Si1–Ru(s)": [2.42, 2.65], "Si1–Si(s)": [2.93], "H4–Ru(s)": [1.79], "H5–Si(s)": [1.72], "H5–Ru(s)": [1.73]}, "own_bonds_Å": {"Si1–H2": 1.5, "Si1–H3": 1.5, "Si1–H4": 1.65}, "bader_charge_e": -0.26, "bader_charges_e": {"Si1": 1.87, "H2": -0.63, "H3": -0.63, "H4": -0.5, "H5": -0.37}, "work_function_eV": {"the_layer_alone": 5.67, "with_it": 5.45}, "wavenumbers_cm-1": "417i 89 172 289 334 499 577 666 945 1063 1337 1419 1426 2110 2117", "to_the_nearest_spectators_Å": ["H5–C(l) 2.22", "H4–C(l) 2.80", "H2–O(l) 3.01"], "structure_Å": "Si1 0.00 0.00 1.94; H2 -1.00 0.69 2.82; H3 1.03 -0.59 2.86; H4 -0.89 -1.36 1.67; H5 2.56 1.85 0.99; Si(s) -1.74 1.07 -0.16; Ru(s) 0.68 0.96 -0.18; Ru(s) -0.84 -1.44 -0.12; Si(s) 3.40 0.93 -0.20; Ru(s) 2.50 3.35 0.12; C(l) 2.07 3.80 1.91; C(l) -2.43 -3.70 1.89; O(l) -2.42 3.34 3.02"}}, "doubts": ["Some of these results are doubtful; see the notes after them."], "notes_on_the_results": {"doubts": ["On PET-MAD 12 of 56 starts of SiH4* broke up, so it may split where it reaches the slab, as most of those starts put it in a ready hole in the layer. Its state is only the lowest that stayed whole.", "In rev-vdW-DF2 1 of 2 starts of SiH4* on the clean face didn't stay as they were. The lowest of those became SiH3* + H*, 0.78 eV above the given state, which may be short-lived.", "On PET-MAD 7 of 32 starts of SiH4* on the clean face broke up, so it may split as it lands. Its state is only the lowest that stayed whole."]}, "run_times": ["a search for a fragment's layers with the learned potential PET-MAD (92 atoms): 1,372 s on 16 vCPUs (AMD EPYC).", "anneals by molecular dynamics, and relaxations with a learned potential, and not DFT (76 atoms): 104 s on one shared H100.", "relaxations with a learned potential, and not DFT (76 atoms): 1 s on one shared H100.", "rev-vdW-DF2 relaxation of a slab in our DFT code, 5 runs (76 atoms): 76 to 147 s each on 16 vCPUs (AMD EPYC, Intel Xeon).", "rev-vdW-DF2 single point on a slab in our DFT code, with a search for lower electronic states, 3 runs (76 to 81 atoms): 23 to 244 s each on 16 vCPUs (AMD EPYC, Intel Xeon).", "a search for a fragment's poses with the learned potential PET-MAD (69 atoms): 266 s on 16 vCPUs (AMD EPYC).", "a search for a step's saddles with the learned potential PET-MAD, 2 runs (69 to 81 atoms): 544 to 2,482 s each on 16 vCPUs (AMD EPYC, Intel Xeon).", "a search for a fragment's poses among spectators with the learned potential PET-MAD (81 atoms): 566 s on 16 vCPUs (AMD EPYC).", "rev-vdW-DF2 search for a saddle and its ends in our DFT code, with the learned potential PET-MAD choosing the steps (81 atoms): 1,763 s on 16 vCPUs (Intel Xeon).", "r²SCAN+rVV10 single point on a slab in our DFT code, with a search for lower electronic states, 2 runs (76 to 81 atoms): 104 to 113 s each on 16 vCPUs (AMD EPYC).", "optB88-vdW single point on a slab in our DFT code, with a search for lower electronic states, 2 runs (76 to 81 atoms): 34 to 42 s each on 16 vCPUs (AMD EPYC).", "RPBE single point on a slab in our DFT code, with a search for lower electronic states, 2 runs (76 to 81 atoms): 30 to 45 s each on 16 vCPUs (AMD EPYC).", "rev-vdW-DF2 force constants of an adsorbate by finite differences in our DFT code (81 atoms): 517 s on 16 vCPUs (Intel Xeon)."]}